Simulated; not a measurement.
{"formula": "RuIrGa2", "space_group": "Fm-3m", "property": "orbital make-up of the electronic states", "method": {"name": "r²SCAN, with Löwdin's projections of the states", "program": "our DFT code", "known_error": "In our tests on 61 crystals, our DFT code and VASP agreed within 0.05 eV on a centre and 1 point on a share nine times in ten, but another choice of orbitals often changes a share by 10 to 60% of itself, and typically moves a centre by 0.1 eV, or by 0.3 for an early metal's d and 0.7 for a metal's p."}, "notes": ["Our DFT code projects the states on free atoms' orbitals, made orthogonal by Löwdin's method, and our own script averages over energy, so counts and shares are approximate.", "A shell's centre is the mean energy of the middle 80% of its filled states, over all its element's atoms, and its marks are the means around their 10% and 90% points. Its count includes its share of the bonds, so a formally empty shell has one too.", "Energies are from the Fermi level, and states are counted down to −12 eV, or −17 for Ga 4s and Ga 4p. A shell may have gaps between its marks, so its centre is a mean and needn't be a level. Weight in a distant band can pull a mark far out, and the centre too.", "Densities of states are of both spins, and are converged to about 5%, except beside narrow peaks and in dips. Those at the Fermi level are averaged over about 0.1 eV, so beside a steep edge they take in its tail.", "The rest of the states lies in shells that aren't named, such as most elements' outer s, or in no orbital, as between the atoms. Most metals' empty p shells aren't projected on, so their neighbours' counts and shares take in part of that weight.", "These states are calculated without spin–orbit coupling, which would split Ir 5d."], "values": {"filled_shells": {"Ru 4d": {"electrons_per_atom": 7.5, "centre_eV": -2.13, "lower_mark_eV": -5.4, "upper_mark_eV": -0.6}, "Ir 5d": {"electrons_per_atom": 8.1, "centre_eV": -2.97, "lower_mark_eV": -5.7, "upper_mark_eV": -0.8}, "Ga 4s": {"electrons_per_atom": 0.9, "centre_eV": -7.9, "lower_mark_eV": -10.3, "upper_mark_eV": -4.9}, "Ga 4p": {"electrons_per_atom": 2.1, "centre_eV": -4.55, "lower_mark_eV": -8.7, "upper_mark_eV": -1.4}}, "states_at_the_fermi_level_per_eV_per_atom": 0.24, "mean_states_per_eV_per_atom_in_ranges_from_the_fermi_level": {"−1.5 to 0 eV": 0.96, "−0.3 to 0 eV": 0.31, "0 to 0.3 eV": 0.22, "0 to 1.5 eV": 0.19}, "shares_at_the_fermi_level_percent": {"Ru 4d": 46, "Ir 5d": 22, "Ga 4p": 19, "Ga 4s": 5, "the rest": 8}, "states_at_the_fermi_level_per_eV_per_atom_of_its_element": {"Ru 4d": 0.45, "Ir 5d": 0.22, "Ga 4s": 0.025, "Ga 4p": 0.094}}, "structure": {"cell": {"a": 6.013}, "sites": [["Ru", "4a", 0, 0, 0], ["Ir", "4b", 0.5, 0.5, 0.5], ["Ga", "8c", 0.25, 0.25, 0.25]], "relaxed_in": "r²SCAN", "starting_structure": "a calculated one from the Open Quantum Materials Database"}, "ground_state": {"method": "r²SCAN", "program": "our DFT code", "energy_above_hull_meV_per_atom": 0, "magnetic_order": "none"}, "notes_on_the_results": {"notes": ["Within 1.5 eV of the Fermi level the density of states, per eV and atom and averaged over about 0.1 eV, is highest (1.72) at −1.10 eV. It stays above half of that from −1.38 to −0.48 eV. Within 1.5 eV of the Fermi level it is lowest (0.15) at +0.75 eV."]}, "run_times": {"this_property": ["Our DFT code, r²SCAN single point with density of states (4 atoms, 10×10×10 k-mesh, 19×19×19 k-mesh for the density of states): 11 s on 4 vCPUs (AMD EPYC)."]}}